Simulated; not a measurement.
{"material": "amorphous Zr₀.₈Al₀.₂O₁.₃₈N₀.₃₅ on Ge", "family": "amorphous insulators on silicon, germanium and other cubic channels", "design": {"channel": "Ge", "host": "Zr", "guest": "Al", "share": 0.2, "nitrogen": 0.2}, "what": "one cell of amorphous Zr₀.₈Al₀.₂O₁.₃₈N₀.₃₅", "formula": "Al8Zr32N14O55", "method": "Quenched from the melt with the learned potential PET-MAD, which also gave the vibrations, and relaxed with its cell in r²SCAN (our DFT code). The gap with vibrations is from one snapshot, so its difference from the gap at rest is noisy. A gap is at Γ. It passes over one filled level for every 20 anions, and up to as many empty ones that are spread over fewer than ten atoms. The optical permittivity is from r²SCAN in VASP.", "check_against_measurements": {"summary": "This method failed its check, against internal photoemission from one group on 12 channels and photoemission from seven groups on silicon. Between channels, a change in the insulator's conduction edge over the channel's valence edge was 0.68 eV off (root mean square), where 0.5 was allowed and predicting no change gives 0.70. A change of insulator was 0.69 eV off for electrons, against 0.64, and 0.87 for holes, against 0.92. Without silica, both were about twice as far off as predicting no change. Against internal photoemission, the conduction edges of insulators other than silica lay 0.5 eV too low on silicon, on average, and 0.5 eV too high on germanium. Barriers for holes were 0.7 eV too high on average, and Al₂O₃'s and HfO₂'s on silicon 0.9 to 2.3 eV too high. Nine of the alloy channels weren't compared, SiGe among them. The channel's gap, which the barrier for electrons subtracts, is unchecked, as are the density, the permittivity and the bonds.", "properties": {}}, "caveats": ["By our own rule, a cell is partly crystallised if its cations' strongest Bragg peak is over half a perfect crystal's. Glassy ones have 0.15 to 0.4 of it, and some lie between.", "The hybrid's gaps of these glasses can miss those of real films by about 2 eV either way. Silica's is 9.9 eV against a measured 8.9 (Afanas'ev and Stesmans, 2000)."], "quench_ps": 13.8, "partly_crystallised": false, "density_g_cm3": 4.942, "optical_permittivity_zz": 4.743, "gap_ev": {"r2scan": 3.373, "hse06": 4.214, "dielectric_dependent_pbe0": 4.644, "dielectric_dependent_pbe0_with_vibrations": 4.483}, "cations": {"Al": {"anions_around": 4.875, "median_bond_angstrom": 1.858}, "Zr": {"anions_around": 6.281, "median_bond_angstrom": 2.156}}, "largest_force_left_ev_angstrom": 0.033, "structure_from_learned_potential": {"lattice_angstrom": [[11.296, 0.0, 0.0], [0.0, 11.296, 0.0], [0.0, 0.0, 11.296]], "sites_fractional": [["Zr", 0.9467, 0.0622, 0.3458], ["O", 0.5719, 0.5164, 0.6972], ["N", 0.7781, 0.0742, 0.0173], ["Zr", 0.1143, 0.8683, 0.7655], ["Zr", 0.193, 0.1305, 0.9236], ["Zr", 0.6172, 0.5056, 0.8719], ["O", 0.5675, 0.5872, 0.0362], ["Zr", 0.2524, 0.5014, 0.2119], ["Zr", 0.6556, 0.168, 0.1382], ["O", 0.029, 0.5467, 0.9016], ["Al", 0.2304, 0.1945, 0.4974], ["N", 0.4466, 0.9013, 0.8899], ["O", 0.3737, 0.659, 0.831], ["Zr", 0.2202, 0.9336, 0.4621], ["Zr", 0.4746, 0.729, 0.9669], ["Zr", 0.4701, 0.1361, 0.4404], ["Zr", 0.4818, 0.6627, 0.6595], ["O", 0.2318, 0.7676, 0.4081], ["Zr", 0.9938, 0.8541, 0.0645], ["O", 0.3353, 0.1016, 0.5725], ["O", 0.7703, 0.5798, 0.9386], ["O", 0.711, 0.8736, 0.5846], ["O", 0.8859, 0.4661, 0.3669], ["Zr", 0.5997, 0.3573, 0.6184], ["O", 0.6625, 0.4352, 0.3135], ["O", 0.0564, 0.5455, 0.5606], ["Al", 0.2951, 0.9105, 0.974], ["O", 0.1394, 0.3652, 0.2731], ["O", 0.4638, 0.3364, 0.465], ["N", 0.7319, 0.9365, 0.8114], ["N", 0.5795, 0.9937, 0.1378], ["O", 0.5447, 0.1667, 0.9792], ["O", 0.0783, 0.9307, 0.3441], ["O", 0.4775, 0.8374, 0.6152], ["Zr", 0.7751, 0.766, 0.8666], ["O", 0.5822, 0.3346, 0.1105], ["O", 0.0597, 0.8128, 0.5391], ["N", 0.9392, 0.3897, 0.7349], ["O", 0.6232, 0.8586, 0.3367], ["Zr", 0.2219, 0.2148, 0.1925], ["O", 0.9455, 0.263, 0.4708], ["O", 0.2617, 0.5882, 0.0613], ["N", 0.242, 0.9878, 0.8278], ["Zr", 0.2026, 0.6147, 0.8959], ["Zr", 0.1952, 0.6683, 0.5648], ["O", 0.6426, 0.8014, 0.0188], ["N", 0.3466, 0.573, 0.5782], ["Zr", 0.8838, 0.8324, 0.5659], ["O", 0.9464, 0.8464, 0.8838], ["Al", 0.5877, 0.8441, 0.4892], ["O", 0.3938, 0.5185, 0.3067], ["O", 0.8666, 0.0289, 0.509], ["Al", 0.7141, 0.6444, 0.0741], ["O", 0.3767, 0.9719, 0.3678], ["O", 0.5672, 0.0091, 0.5037], ["Zr", 0.0432, 0.3643, 0.8888], ["N", 0.1272, 0.6834, 0.7368], ["O", 0.2072, 0.3447, 0.5226], ["O", 0.7181, 0.4471, 0.5285], ["O", 0.6758, 0.346, 0.788], ["N", 0.8859, 0.2908, 0.9575], ["O", 0.1124, 0.2586, 0.036], ["Zr", 0.0496, 0.4245, 0.4202], ["O", 0.8546, 0.7041, 0.7063], ["O", 0.3341, 0.2359, 0.9047], ["O", 0.1095, 0.0984, 0.5045], ["O", 0.8404, 0.7614, 0.0582], ["O", 0.0606, 0.7413, 0.1733], ["Zr", 0.5993, 0.0035, 0.9323], ["Zr", 0.975, 0.5686, 0.722], ["Zr", 0.8806, 0.0272, 0.8631], ["Zr", 0.0451, 0.7441, 0.3463], ["N", 0.8114, 0.1937, 0.2518], ["O", 0.2532, 0.8674, 0.6299], ["Al", 0.3475, 0.4147, 0.5502], ["Zr", 0.3958, 0.9687, 0.7186], ["O", 0.7117, 0.6674, 0.2264], ["Al", 0.4524, 0.2944, 0.0157], ["O", 0.6684, 0.2116, 0.5284], ["Zr", 0.9281, 0.1757, 0.09], ["O", 0.1272, 0.5768, 0.3466], ["O", 0.2953, 0.1823, 0.3568], ["O", 0.6018, 0.692, 0.8207], ["Al", 0.3509, 0.3634, 0.817], ["Zr", 0.4112, 0.9606, 0.1921], ["O", 0.0227, 0.036, 0.9962], ["Zr", 0.498, 0.3792, 0.2689], ["O", 0.091, 0.2048, 0.7871], ["N", 0.2839, 0.0489, 0.0856], ["O", 0.8838, 0.9408, 0.2164], ["O", 0.1666, 0.8095, 0.9532], ["O", 0.6011, 0.6789, 0.499], ["O", 0.4095, 0.3437, 0.6768], ["O", 0.3727, 0.817, 0.0957], ["Zr", 0.9886, 0.1525, 0.6359], ["O", 0.2189, 0.4406, 0.8346], ["O", 0.5372, 0.1906, 0.2872], ["O", 0.5475, 0.0721, 0.7397], ["Zr", 0.7824, 0.3151, 0.3945], ["Zr", 0.6923, 0.0448, 0.6357], ["Al", 0.8217, 0.3032, 0.8085], ["N", 0.9885, 0.988, 0.7051], ["N", 0.8713, 0.7242, 0.4212], ["O", 0.4655, 0.4141, 0.91], ["Zr", 0.713, 0.8686, 0.1911], ["O", 0.8224, 0.1598, 0.7324], ["N", 0.348, 0.3399, 0.1457], ["O", 0.0522, 0.1476, 0.2343], ["Zr", 0.7318, 0.5998, 0.3965]]}, "structure_after_r2scan": {"lattice_angstrom": [[11.195, -0.407, 0.585], [-0.407, 11.413, 0.015], [0.585, 0.015, 11.12]], "sites_fractional": [["Zr", 0.9693, 0.046, 0.3612], ["O", 0.5869, 0.5044, 0.7074], ["N", 0.768, 0.0519, 0.0361], ["Zr", 0.1095, 0.8856, 0.7583], ["Zr", 0.177, 0.1244, 0.8906], ["Zr", 0.6216, 0.5094, 0.8868], ["O", 0.5474, 0.5857, 0.0502], ["Zr", 0.2731, 0.4925, 0.1965], ["Zr", 0.6476, 0.1795, 0.1311], ["O", 0.0209, 0.5454, 0.9023], ["Al", 0.2377, 0.2267, 0.4236], ["N", 0.4489, 0.8876, 0.884], ["O", 0.3674, 0.6668, 0.8272], ["Zr", 0.2108, 0.9587, 0.4696], ["Zr", 0.4515, 0.718, 0.983], ["Zr", 0.4728, 0.1137, 0.4433], ["Zr", 0.4936, 0.6372, 0.6667], ["O", 0.215, 0.7671, 0.4185], ["Zr", 0.9887, 0.8631, 0.0638], ["O", 0.3144, 0.1109, 0.5388], ["O", 0.7661, 0.5996, 0.9527], ["O", 0.6903, 0.8549, 0.6], ["O", 0.8922, 0.4581, 0.364], ["Zr", 0.6049, 0.3365, 0.6576], ["O", 0.6557, 0.4172, 0.3367], ["O", 0.0804, 0.5663, 0.5442], ["Al", 0.2923, 0.9151, 0.9691], ["O", 0.1766, 0.3364, 0.3165], ["O", 0.3914, 0.3121, 0.4317], ["N", 0.7363, 0.9472, 0.8057], ["N", 0.5521, 0.005, 0.1381], ["O", 0.5521, 0.1731, 0.9718], ["O", 0.0827, 0.9192, 0.3455], ["O", 0.4471, 0.791, 0.5979], ["Zr", 0.7685, 0.776, 0.8729], ["O", 0.5919, 0.3479, 0.0954], ["O", 0.038, 0.8721, 0.5895], ["N", 0.9685, 0.3843, 0.7253], ["O", 0.6417, 0.8733, 0.3403], ["Zr", 0.2196, 0.2029, 0.1547], ["O", 0.9408, 0.2673, 0.4756], ["O", 0.289, 0.6099, 0.0557], ["N", 0.2594, 0.9866, 0.8191], ["Zr", 0.1931, 0.6316, 0.9033], ["Zr", 0.2431, 0.6877, 0.5741], ["O", 0.6227, 0.7996, 0.0344], ["N", 0.3521, 0.5521, 0.5887], ["Zr", 0.8675, 0.8159, 0.5657], ["O", 0.9418, 0.8627, 0.8732], ["Al", 0.5845, 0.8294, 0.4886], ["O", 0.4033, 0.5251, 0.2904], ["O", 0.8515, 0.0034, 0.5078], ["Al", 0.6908, 0.6562, 0.0901], ["O", 0.3862, 0.9545, 0.3791], ["O", 0.5441, 0.9879, 0.5401], ["Zr", 0.0527, 0.3707, 0.8919], ["N", 0.133, 0.6912, 0.7367], ["O", 0.1813, 0.3301, 0.5439], ["O", 0.7236, 0.4227, 0.5448], ["O", 0.6968, 0.3531, 0.8077], ["N", 0.8981, 0.2443, 0.933], ["O", 0.1014, 0.2652, 0.0341], ["Zr", 0.0515, 0.425, 0.425], ["O", 0.8552, 0.6952, 0.7156], ["O", 0.3286, 0.2317, 0.9228], ["O", 0.1044, 0.1149, 0.4789], ["O", 0.821, 0.7861, 0.0664], ["O", 0.045, 0.7473, 0.1683], ["Zr", 0.588, 0.0059, 0.9293], ["Zr", 0.9866, 0.5754, 0.7167], ["Zr", 0.883, 0.052, 0.8626], ["Zr", 0.0613, 0.7212, 0.3373], ["N", 0.7959, 0.209, 0.2394], ["O", 0.2578, 0.8797, 0.6202], ["Al", 0.3334, 0.3955, 0.5608], ["Zr", 0.4147, 0.9456, 0.7134], ["O", 0.7091, 0.637, 0.2388], ["Al", 0.4583, 0.2932, 0.006], ["O", 0.6407, 0.2011, 0.5266], ["Zr", 0.9249, 0.1622, 0.1048], ["O", 0.1236, 0.5554, 0.2987], ["O", 0.2833, 0.1248, 0.3048], ["O", 0.5992, 0.6854, 0.8303], ["Al", 0.3319, 0.3535, 0.8238], ["Zr", 0.3756, 0.9776, 0.1968], ["O", 0.0239, 0.0375, 0.9948], ["Zr", 0.5, 0.382, 0.2653], ["O", 0.1676, 0.2688, 0.7765], ["N", 0.2646, 0.046, 0.0701], ["O", 0.8953, 0.9646, 0.208], ["O", 0.1563, 0.8148, 0.9505], ["O", 0.6132, 0.6662, 0.4989], ["O", 0.4099, 0.3321, 0.6756], ["O", 0.3507, 0.8318, 0.098], ["Zr", 0.0411, 0.212, 0.6406], ["O", 0.2283, 0.4584, 0.8714], ["O", 0.5334, 0.1974, 0.2862], ["O", 0.5501, 0.0744, 0.7519], ["Zr", 0.7813, 0.3047, 0.4002], ["Zr", 0.7003, 0.0345, 0.6349], ["Al", 0.8354, 0.2959, 0.7992], ["N", 0.0491, 0.066, 0.7499], ["N", 0.8892, 0.7074, 0.4287], ["O", 0.4652, 0.4078, 0.8965], ["Zr", 0.7064, 0.909, 0.1723], ["O", 0.8336, 0.1639, 0.7111], ["N", 0.3563, 0.3381, 0.1414], ["O", 0.0457, 0.1575, 0.2351], ["Zr", 0.7405, 0.5795, 0.3955]]}, "run_times": ["r²SCAN and HSE06 on the channel's crystal in our DFT code (8 atoms): 44 s on 16 vCPUs (Intel Xeon).", "melt, quench and vibrations of the glass with PET-MAD, 6 runs (109 atoms): 1,829 to 2,073 s each on 4 vCPUs (AMD EPYC).", "r²SCAN relaxation of the glass in our DFT code, 6 runs (109 atoms): 206 to 485 s each on 16 vCPUs (AMD EPYC, Intel Xeon).", "levels of the glass in our DFT code, once with HSE06 and twice with dielectric-dependent PBE0, 6 runs (109 atoms): 236 to 750 s each on 16 vCPUs (AMD EPYC, Intel Xeon).", "melt and quench of the insulator on the channel with PET-MAD, 10 runs (239 atoms): 1,208 to 2,000 s each on 16 vCPUs (AMD EPYC).", "r²SCAN relaxation of the stack in our DFT code, 10 runs (239 atoms): 218 to 669 s each on 16 vCPUs (AMD EPYC, Intel Xeon)."]}